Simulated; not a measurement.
{"formula": "RhH2Cl6", "space_group": "C2/c", "property": "refractive index and optical absorption", "method": {"name": "r²SCAN+rVV10 by independent particles, moved to HSE06's gap, without excitons, local fields, phonons or spin–orbit coupling", "program": "dft", "known_error": "We have no test on magnets, and in our tests on 54 other crystals with direct gaps over 1.2 eV, it missed the refractive index measured below the gap by 3% on average."}, "notes": ["The onsets share the error of HSE06's gap. In our one test on a magnet of a 4d or 5d metal HSE06's gap was about 2 eV wider than the measured one, and in 44 magnetic insulators of 3d metals it missed by 0.7 eV on average.", "Coordinates of k are in the reciprocal axes of the conventional cell.", "The remaining notes are on the crystal's structure and ground state.", "Without a U, the gap in r²SCAN+rVV10 of a compound with moments on an open d shell can be several times too narrow.", "r²SCAN+rVV10 can choose the wrong magnetic order, or give one to a crystal that really has none."], "caution": "Some of these results are doubtful; see the notes after them.", "values": {"refractive_index_at_long_wavelengths": 2.23, "electronic_permittivity": 4.99, "refractive_index_at_589_nm": 2.34, "refractive_index_at_589_nm_by_polarisation": {"along a": 1.59, "perpendicular to the ab plane": 2.21, "along b": 3.01}, "birefringence_at_long_wavelengths": 0.254, "birefringence_at_589_nm": 1.42, "abbe_number": null, "onset_of_direct_absorption_at_1_per_μm_eV": 1.28, "onset_above_band_gap_eV": 0.02, "onset_of_direct_absorption_at_10_per_μm_eV": 1.64, "direct_absorption_at_589_nm_per_μm": 4.7, "efficiency_of_an_ideal_solar_cell_0.5_μm_thick_by_direct_absorption_percent": 31.8}, "structure": {"cell": {"a": 12.109, "b": 10.638, "c": 5.96, "beta": 98.63}, "sites": [["Rh", "4e", 0, 0.0857, 0.25], ["H", "8f", 0.123, 0.4773, 0.7929], ["Cl", "8f", 0.1064, 0.0782, 0.6136], ["Cl", "8f", 0.1163, 0.2287, 0.1352], ["Cl", "8f", 0.1298, 0.4091, 0.614]], "relaxed_in": "r²SCAN+rVV10", "starting_structure": "a calculated one from the Alexandria database"}, "ground_state": {"method": "r²SCAN+rVV10", "program": "dft", "energy_above_hull_meV_per_atom": 72, "magnetic_order": "antiferromagnetic"}, "notes_on_the_results": {"notes": ["Every transition is moved up by 1.03 eV, which makes the least direct gap 1.26 eV, as in HSE06. That is also its band gap, to within 0.02 eV.", "The transition across r²SCAN+rVV10's least direct gap, at the zone-boundary point k = (1, 0, 0), is forbidden or nearly so: its Kane energy 2|p|²/m is under 0.01 eV. No transition at that point up to 3.0 eV higher has a mean Kane energy of 1 eV.", "Some polarisation reaches 1 per μm at 1.26 eV, and at 1.34 eV all of them do, a spread of 0.08 eV. The first polarisation lies at 18° from c and the last along a, 65° apart.", "Up to 8 eV, the mean ε₂, smoothed by 0.1 eV, has peaks of 3.3 at 1.9 eV, 6.0 at 5.5 eV and 3.1 at 6.4 eV.", "Light of 589 nm lies above the direct gap, so the index there is the real part of a complex one, which we haven't tested and which can change fast with the wavelength. The mean index doesn't rise from 656 nm to 486, where it is 2.56 and 1.79, so it has no Abbe number.", "Sunlight (AM1.5G) offers 37.4 mA/cm² above the band gap of 1.25 eV, of which a film 500 nm thick on a mirror, with no reflection at its front, absorbs 36.1. With only the radiative loss of a perfect absorber with that gap, a film's efficiency would be 31.8%. That is as uncertain as the absorption near the edge.", "The shift exceeds the gap that it corrects, so the strength of the absorption near the edge is uncertain. Where that absorption is strong, the index is uncertain too, even at long wavelengths. In a magnet one shift for all transitions is crude, and those within an ion's own shell, which colour many such crystals, are missing. Local fields would lower the index and the absorption most for light polarised perpendicular to its chains.", "The remaining notes are on the crystal's structure and ground state.", "The ground state leaves out spin–orbit coupling, which is strong on Rh, and can change or remove the moments, and with them the order and any gap."]}, "run_times": {"this_property": ["HSE06 single point with band energies (18 atoms, 24 k-points, bands at 3 k-points, spin-polarised): 81 s on 16 vCPUs (Intel Xeon).", "r²SCAN+rVV10 single point with independent-particle optics (18 atoms, 120 k-points, 60-point k-mesh for the optics, 143 bands, k·p interpolation between the k-points, spin-polarised): 79 s on 16 vCPUs (Intel Xeon).", "r²SCAN+rVV10 single point with independent-particle optics (18 atoms, 120 k-points, 1 k-point for the optics, 33 empty bands, spin-polarised): 85 s on 16 vCPUs (Intel Xeon).", "Together these used 65 vCPU-minutes."]}}